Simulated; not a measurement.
{"formula": "Zn2P2S6", "space_group": "C2/m", "property": "the gap and the moments in a hybrid functional", "method": {"name": "a hybrid functional, starting from the crystal as relaxed in r²SCAN+rVV10", "program": "dft", "settings": {"hybrid": "r2SCAN0"}, "run_in": "r²SCAN0", "as_run": ["The DFT code calculated the crystal as relaxed in r²SCAN+rVV10, with no atom moved, in r²SCAN0, which has 25% exact exchange at every range, with the rest of exchange and correlation from r²SCAN."], "in_general": "Bands and any moments are made self-consistent in the hybrid from the ground state's magnetic order, with atoms held and without spin–orbit coupling. The less a crystal screens, the more exact exchange it needs. In our tests against 125 nonmagnetic solids' measured gaps, HSE06 was mostly nearer where PBE0 gave under 5 eV, which averaged 0.5 too wide. PBE0 was nearer above. Beyond 6.5 eV both fell short. The DFT code gives the levels and the moments, and our own scripts find the band edges among them."}, "notes": ["The DFT code calculated the crystal as relaxed in r²SCAN+rVV10, with no atom moved, in r²SCAN0, which has 25% exact exchange at every range, with the rest of exchange and correlation from r²SCAN."], "values": {"band_gap_by_r²SCAN0_in_eV": 4.19}, "structure": {"cell": {"a": 5.946, "b": 10.297, "c": 6.758, "beta": 106.93}, "sites": [["Zn", "4g", 0, 0.1674, 0], ["P", "4i", 0.4434, 0, 0.8303], ["S", "4i", 0.2505, 0, 0.2462], ["S", "8j", 0.2474, 0.3345, 0.2474]], "relaxed_in": "r²SCAN+rVV10", "starting_structure": "a calculated one from the Materials Project"}, "notes_on_the_results": {"notes": ["Band gap (r²SCAN0): 4.19 eV, indirect, from a point near k = (0.33, 1, −0.4) to Γ. The least direct gap is 4.52 eV, at a point near k = (0.27, 1, −0.32). r²SCAN+rVV10's own gap is 2.51 eV, and its least direct gap is 2.82 eV. Here k is in the reciprocal axes of the conventional cell."]}, "run_times": {"this_calculation": ["r²SCAN0 single point with band energies (10 atoms, 48 k-points, bands at 8 k-points): 26 s on 16 vCPUs (Intel Xeon)."]}}